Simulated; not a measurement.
{"material": "amorphous SiO₂/largely crystalline HfO₂ with an oxide layer of 50% Cs and 50% Hg", "family": "dipole layers between amorphous silica and largely crystalline hafnia", "design": {"dopant": "Hg", "codopant": "Cs", "share": 50}, "added_cations_1e14_per_cm2": {"Cs": 3.63, "Hg": 3.63}, "method": "Learned potentials made this structure. NEP89 quenched the two films, and PET-MAD relaxed them, and then, with every mass set to 25 u, melted the middle of the stack at 5000 K, held it at 3200 K for 4.5 ps, cooled it to 1400 K in 9 ps and then to 100 K, and relaxed it. r²SCAN at 500 eV (PAW, Γ point, dipole correction) then relaxed it for up to 12 steps, towards 0.12 eV/Å. Atoms tagged 0 stayed where the potentials put them, and those tagged 2 moved as one body. The undoped stacks' and crystalline oxides' values were calculated beforehand in the DFT code, with the same PAW files. A threshold shift is the vacuum step of a blank, which is the same stack with a layer of HfO₂, less this stack's.", "check_against_measurements": "This method missed its check: for six elements, differences between mean shifts were 0.32 V off, where 0.25 was allowed and predicting no change gives 0.44. That supports a large change's direction, and not its size. The other quantities are unchecked. No measured shift was compared for Cs. No measured shift was compared for Hg.", "limits": "There is no silicon channel, gate metal or fixed charge, and the layer was put at the interface by hand. The potentials have no explicit long-range electrostatics. PET-MAD's energies favour large dipoles more than r²SCAN's do, so it probably exaggerates differences between layers. The slab's free faces can set its gap. The melt's height is fixed by an assumed volume for each oxide, which the added thickness mostly repeats.", "note": "This is one small glass. Its step scatters from glass to glass by 0.6 to 1.2 V, depending on the layer, so only the mean of many is a prediction. A state's shares are as the DFT code divides it among the atoms, and another division would give other shares.", "zero_of_the_shifts": "The blank only adds HfO₂ to HfO₂, which should shift nothing, yet its vacuum step lies 0.26 ± 0.05 V from that of the stack with no layer, for an unknown cause. So the zero of these shifts is unsure by about that much, and those from the blank were mostly more negative than the measured ones.", "threshold_shift_of_all_cells_V": {"mean": -1.656, "standard_error": 0.107, "cells": 99, "mean_from_the_stack_with_no_layer": -1.392}, "left_out_of_the_mean_because": "the gap was under 0.2 eV", "r2SCAN": {"vacuum_step_hafnia_less_silica_eV": -0.323, "slab_gap_eV": 0.174, "highest_filled_state_shares": {"O": 0.93, "Si": 0.0, "Hf": 0.06, "Hg": 0.0, "Cs": 0.0}, "lowest_empty_state_shares": {"O": 0.72, "Si": 0.02, "Hf": 0.01, "Hg": 0.25, "Cs": 0.01}, "threshold_shift_V": -1.029, "largest_force_left_eV_per_angstrom": 0.439, "dopants": {"Cs": {"effective_coordination_number": 5.58, "oxygen_bond_angstrom": 3.093, "share_of_its_oxygens_on_Si": 0.32, "share_of_its_oxygens_on_Hf": 0.68}, "Hg": {"effective_coordination_number": 3.58, "oxygen_bond_angstrom": 2.403, "share_of_its_oxygens_on_Si": 0.38, "share_of_its_oxygens_on_Hf": 0.62}}, "Si_O_Si_bridges": 46, "oxygens_on_one_Si": 4, "O_O_bonds": 0}, "structure_from_the_learned_potentials": {"cell_angstrom": [10.5, 10.5, 30.0], "elements": "O O O O Si O O Si O Si O Si O O O O O Si Si O O Si Si Si O Si O O O Si O O O Si Si O O O Si O Si O O Si O Si O O Si O O O O O Si O O O O O O Si O Si Si O O O Si O O Si O O Hf O O O O O Hf O Hf Hf O O O Hf Hf O Hf Hf O O Hf Hf O O O O O O O O O Hf O O Hf Hf O O O O O O O Hf O O O Hf Hf Hf O Hf Hf O O O Hf O O O Hf O O O Hf O Hf O Hf O Hg Cs O O Hg Hg O Cs O Hg O O Cs Cs", "tags": "11101010110011101010101001111111010100000111000000000001100111001111000111221212221211212222211111112212122121221211212111211122221221122111212211111111111111", "positions_angstrom": [[0.401, 4.532, 10.556], [7.637, 8.123, 9.986], [9.907, 2.312, 12.268], [5.884, 2.443, 5.722], [0.879, 1.757, 11.758], [0.564, 1.267, 5.637], [7.212, 2.025, 12.138], [8.22, 1.629, 8.522], [8.865, 5.894, 9.32], [4.199, 5.623, 11.648], [4.979, 0.571, 7.488], [3.121, 4.092, 7.905], [6.497, 9.988, 11.734], [0.446, 8.77, 10.286], [0.623, 8.205, 13.081], [8.508, 2.124, 5.483], [8.988, 9.222, 11.886], [9.2, 8.319, 6.1], [1.47, 8.1, 9.229], [8.0, 7.351, 5.493], [6.275, 10.013, 14.964], [5.835, 0.018, 8.741], [7.493, 8.683, 11.546], [1.862, 1.843, 9.0], [3.276, 1.653, 5.854], [4.366, 7.766, 9.324], [8.555, 2.065, 10.003], [3.007, 4.852, 9.314], [9.737, 6.698, 11.611], [1.766, 5.373, 10.24], [8.477, 4.323, 11.429], [1.136, 6.538, 9.356], [7.012, 6.582, 7.77], [9.49, 5.388, 10.711], [3.934, 6.487, 6.392], [2.959, 8.442, 9.773], [9.583, 1.3, 7.719], [5.411, 6.386, 5.698], [4.66, 1.943, 6.672], [0.157, 7.94, 5.45], [6.974, 6.236, 6.169], [2.178, 2.723, 12.115], [3.23, 1.969, 9.906], [8.545, 2.704, 11.472], [1.915, 0.639, 7.908], [9.534, 1.0, 6.116], [1.792, 3.168, 8.037], [2.84, 7.321, 5.533], [8.152, 7.243, 8.731], [7.395, 0.229, 8.334], [2.162, 9.77, 5.647], [4.149, 7.168, 7.834], [7.429, 4.682, 5.851], [3.195, 5.057, 6.617], [1.643, 8.293, 6.03], [5.761, 1.12, 9.944], [4.798, 6.67, 10.454], [9.048, 9.944, 5.848], [7.467, 2.858, 7.764], [7.015, 7.622, 12.633], [4.717, 5.902, 13.106], [6.054, 1.027, 11.533], [4.41, 3.12, 7.761], [1.981, 0.748, 6.262], [3.635, 2.588, 11.371], [0.733, 1.648, 10.123], [5.375, 9.039, 9.141], [4.431, 3.998, 11.331], [7.337, 3.072, 6.156], [9.196, 7.953, 7.702], [1.437, 8.235, 7.627], [10.316, 8.26, 11.735], [4.077, 9.113, 20.884], [7.676, 8.536, 20.911], [2.348, 0.572, 24.122], [0.596, 6.971, 24.546], [6.21, 8.652, 18.888], [2.352, 9.819, 22.538], [0.453, 0.646, 20.359], [5.849, 9.826, 22.534], [9.347, 0.573, 24.12], [5.849, 7.299, 22.735], [9.474, 9.94, 20.486], [5.848, 0.576, 24.118], [9.437, 8.778, 18.815], [2.723, 3.873, 18.607], [5.848, 2.049, 22.728], [6.458, 9.42, 16.961], [7.6, 8.413, 23.018], [7.599, 4.531, 24.491], [5.848, 5.826, 24.123], [0.6, 3.158, 23.02], [4.1, 4.53, 24.495], [0.554, 3.792, 20.814], [7.884, 7.441, 18.997], [7.327, 1.993, 19.012], [4.622, 1.514, 12.167], [4.136, 3.265, 20.887], [9.582, 6.11, 18.937], [3.452, 8.377, 14.715], [0.598, 4.528, 24.491], [9.349, 7.294, 22.725], [7.375, 0.656, 17.47], [7.602, 6.973, 24.545], [7.809, 0.578, 20.353], [7.599, 3.163, 23.017], [2.348, 7.292, 22.732], [1.642, 6.35, 19.888], [4.097, 8.411, 23.022], [9.229, 4.46, 20.184], [7.599, 9.781, 24.493], [0.597, 9.778, 24.489], [7.372, 5.797, 20.052], [2.349, 2.042, 22.73], [8.924, 3.192, 18.719], [4.477, 9.428, 17.06], [4.096, 6.971, 24.55], [5.758, 4.65, 20.435], [9.35, 2.045, 22.73], [1.551, 10.298, 15.812], [3.98, 2.321, 16.685], [2.508, 4.712, 20.374], [4.098, 3.162, 23.02], [2.58, 8.93, 16.611], [1.376, 7.281, 16.893], [2.204, 10.03, 20.368], [2.348, 5.822, 24.123], [5.848, 4.577, 22.536], [4.098, 1.722, 24.546], [4.1, 9.78, 24.495], [4.061, 2.397, 18.704], [7.597, 1.723, 24.543], [9.346, 9.822, 22.535], [1.951, 9.111, 18.606], [5.917, 9.842, 20.427], [9.349, 4.571, 22.534], [0.598, 1.72, 24.549], [0.587, 8.591, 20.906], [0.657, 7.496, 18.756], [2.848, 1.051, 19.38], [9.348, 5.824, 24.117], [7.561, 3.321, 20.915], [0.599, 8.408, 23.017], [2.351, 4.57, 22.539], [2.323, 9.658, 13.543], [0.679, 1.922, 17.563], [1.067, 0.363, 12.471], [5.481, 1.01, 19.462], [7.113, 3.354, 15.243], [5.267, 8.048, 13.712], [2.548, 5.812, 11.572], [9.481, 6.517, 14.899], [4.253, 5.82, 20.306], [5.005, 1.018, 15.576], [7.565, 7.736, 16.984], [5.889, 3.496, 18.737], [9.341, 0.116, 14.542], [3.556, 5.174, 15.81]]}, "structure_after_r2SCAN": {"cell_angstrom": [10.5, 10.5, 30.0], "elements": "O O O O Si O O Si O Si O Si O O O O O Si Si O O Si Si Si O Si O O O Si O O O Si Si O O O Si O Si O O Si O Si O O Si O O O O O Si O O O O O O Si O Si Si O O O Si O O Si O O Hf O O O O O Hf O Hf Hf O O O Hf Hf O Hf Hf O O Hf Hf O O O O O O O O O Hf O O Hf Hf O O O O O O O Hf O O O Hf Hf Hf O Hf Hf O O O Hf O O O Hf O O O Hf O Hf O Hf O Hg Cs O O Hg Hg O Cs O Hg O O Cs Cs", "tags": "11101010110011101010101001111111010100000111000000000001100111001111000111221212221211212222211111112212122121221211212111211122221221122111212211111111111111", "positions_angstrom": [[0.398, 4.527, 10.55], [7.651, 8.159, 9.961], [9.908, 2.318, 12.273], [5.884, 2.443, 5.722], [0.869, 1.757, 11.756], [0.564, 1.267, 5.637], [7.217, 1.978, 12.145], [8.22, 1.629, 8.522], [8.851, 5.893, 9.329], [4.178, 5.642, 11.582], [4.979, 0.571, 7.488], [3.121, 4.092, 7.905], [6.479, 9.926, 11.781], [0.42, 8.781, 10.25], [0.728, 8.197, 13.003], [8.508, 2.124, 5.483], [9.008, 9.208, 11.901], [9.2, 8.319, 6.1], [1.462, 8.105, 9.22], [8.0, 7.351, 5.493], [6.523, 9.279, 14.742], [5.835, 0.018, 8.741], [7.528, 8.668, 11.523], [1.862, 1.843, 9.0], [3.276, 1.653, 5.854], [4.354, 7.785, 9.307], [8.556, 2.069, 10.004], [3.011, 4.842, 9.326], [9.767, 6.688, 11.597], [1.754, 5.37, 10.227], [8.467, 4.312, 11.438], [1.141, 6.54, 9.35], [7.012, 6.582, 7.77], [9.479, 5.374, 10.711], [3.934, 6.487, 6.392], [2.949, 8.443, 9.782], [9.583, 1.3, 7.719], [5.411, 6.386, 5.698], [4.66, 1.943, 6.672], [0.157, 7.94, 5.45], [6.974, 6.236, 6.169], [2.169, 2.722, 12.124], [3.231, 1.99, 9.916], [8.534, 2.688, 11.481], [1.915, 0.639, 7.908], [9.534, 1.0, 6.116], [1.792, 3.168, 8.037], [2.84, 7.321, 5.533], [8.152, 7.243, 8.731], [7.395, 0.229, 8.334], [2.162, 9.77, 5.647], [4.149, 7.168, 7.834], [7.429, 4.682, 5.851], [3.195, 5.057, 6.617], [1.643, 8.293, 6.03], [5.765, 1.086, 9.968], [4.8, 6.678, 10.432], [9.048, 9.944, 5.848], [7.467, 2.858, 7.764], [7.122, 7.469, 12.512], [4.735, 5.996, 13.052], [6.052, 0.986, 11.55], [4.41, 3.12, 7.761], [1.981, 0.748, 6.262], [3.629, 2.582, 11.392], [0.737, 1.64, 10.126], [5.373, 9.039, 9.142], [4.42, 4.012, 11.399], [7.337, 3.072, 6.156], [9.196, 7.953, 7.702], [1.437, 8.235, 7.627], [10.34, 8.251, 11.707], [4.649, 8.366, 20.753], [8.227, 7.775, 20.779], [2.91, -0.203, 24.018], [1.158, 6.196, 24.442], [6.721, 7.932, 18.769], [2.914, 9.044, 22.434], [1.047, -0.112, 20.31], [6.411, 9.051, 22.43], [9.91, -0.201, 24.016], [6.411, 6.524, 22.631], [10.049, 9.199, 20.4], [6.41, -0.199, 24.014], [9.958, 8.052, 18.696], [3.236, 3.092, 18.548], [6.41, 1.274, 22.624], [6.873, 8.503, 16.874], [8.162, 7.638, 22.914], [8.161, 3.756, 24.387], [6.41, 5.051, 24.019], [1.162, 2.384, 22.916], [4.662, 3.755, 24.39], [1.102, 3.08, 20.66], [8.437, 6.697, 18.932], [7.85, 1.221, 18.846], [4.618, 1.495, 12.168], [4.681, 2.502, 20.764], [10.133, 5.389, 18.879], [3.69, 8.423, 14.445], [1.161, 3.754, 24.387], [9.911, 6.519, 22.621], [7.7, -0.146, 17.249], [8.164, 6.198, 24.441], [8.401, -0.196, 20.128], [8.162, 2.388, 22.913], [2.911, 6.517, 22.628], [2.31, 5.628, 19.659], [4.66, 7.636, 22.918], [9.762, 3.68, 20.078], [8.161, 9.006, 24.389], [1.159, 9.003, 24.384], [7.928, 5.038, 19.949], [2.911, 1.267, 22.626], [9.434, 2.446, 18.557], [4.973, 8.008, 16.687], [4.659, 6.197, 24.446], [6.341, 3.87, 20.351], [9.912, 1.27, 22.626], [1.926, 9.623, 15.723], [4.493, 1.622, 16.647], [3.055, 3.98, 20.293], [4.66, 2.387, 22.916], [2.996, 8.192, 16.539], [1.843, 6.595, 16.734], [2.769, 9.251, 20.29], [2.91, 5.047, 24.019], [6.41, 3.802, 22.432], [4.66, 0.947, 24.442], [4.662, 9.005, 24.391], [4.595, 1.645, 18.707], [8.16, 0.948, 24.439], [9.908, 9.047, 22.431], [2.484, 8.393, 18.464], [6.484, 9.101, 20.359], [9.912, 3.796, 22.43], [1.161, 0.945, 24.445], [1.156, 7.8, 20.735], [1.173, 6.766, 18.687], [3.423, 0.207, 19.191], [9.91, 5.05, 24.013], [8.12, 2.526, 20.776], [1.162, 7.633, 22.913], [2.913, 3.796, 22.434], [2.391, 9.693, 13.477], [1.27, 1.278, 17.498], [1.06, 0.369, 12.487], [6.033, 0.289, 19.439], [7.913, 3.104, 15.807], [5.476, 7.789, 13.698], [2.539, 5.823, 11.564], [10.214, 5.99, 14.688], [4.85, 5.035, 20.097], [5.425, 0.328, 15.533], [8.062, 6.94, 16.863], [6.437, 2.752, 18.606], [9.503, -0.129, 14.632], [4.524, 4.776, 16.631]]}, "run_times": ["melt and quench of 2 cells with the learned potential PET-MAD, 64 runs (158 atoms): 2,548 to 8,130 s each on 4 vCPUs (AMD EPYC, Intel Xeon).", "r²SCAN relaxation, 119 runs (158 atoms): 164 to 1,508 s each on 16 vCPUs (AMD EPYC, Intel Xeon).", "HSE06 single point, 3 runs (158 atoms): 474 to 675 s each on 16 vCPUs (AMD EPYC)."]}